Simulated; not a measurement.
{"formula": "LaRuSn3", "space_group": "Pm-3n", "property": "Bader charges", "method": {"name": "r²SCAN, with Bader's analysis of the density", "program": "our DFT code", "known_error": "In our tests on over 100 crystals, our DFT code's and VASP's mean charges of an element differed by 0.01 e in the median, and by about 0.3 e at most, in perchlorates, where our DFT code's match a calculation with all the electrons."}, "notes": ["Sites are numbered by element in the order of the structure's list, and are given only where an element's atoms differ by 0.05 e or more.", "A Bader charge is not an oxidation state: in a salt it's usually smaller, and in an alloy it also counts how the atoms share the space.", "Our own script averages the atoms' charges, and gives any maximum of the density on a bond between two like atoms of a non-metal or metalloid to those atoms.", "Electrons between the atoms, as in an electride, count as an atom's unless the density has a maximum there.", "The values leave out spin–orbit coupling."], "values": {"mean_charges_e": {"La": 1.44, "Ru": -0.92, "Sn": -0.17}, "charges_of_unlike_sites_e": {"La1": 1.39, "La2": 1.45}, "mean_basin_volumes_Å3": {"La": 22.6, "Ru": 21.3, "Sn": 24.8}}, "structure": {"cell": {"a": 9.822}, "sites": [["La", "2a", 0, 0, 0], ["La", "6c", 0.25, 0, 0.5], ["Ru", "8e", 0.25, 0.25, 0.25], ["Sn", "24k", 0, 0.1582, 0.3162]], "relaxed_in": "r²SCAN", "starting_structure": "a measured one from the Crystallography Open Database"}, "ground_state": {"method": "r²SCAN", "program": "our DFT code", "energy_above_hull_meV_per_atom": 0, "magnetic_order": "none"}, "run_times": {"this_property": ["Our DFT code, r²SCAN single point with Bader charges (40 atoms, 5×5×5 k-mesh): 40 s on 16 vCPUs (AMD EPYC)."]}}